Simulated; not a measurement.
{"step": "Ta(HF)NF3* → TaNF3* + HF*", "face": "ε-TaN(10-11)", "about": "Part of a network of reactions for the thermal atomic layer deposition of TaN on itself. The slab was cut from the crystal at rev-vdW-DF2's lattice (a = 5.210, c = 2.913 Å), and is 9.2 Å thick, with its lowest 58% of atoms held and N outermost. In rev-vdW-DF2 it had the lowest surface energy of 12 endings with the film's own formula, of 4 low-index faces that aren't polar, each in its smallest cell. In rev-vdW-DF2's tests of this slab with Cl, CO and an adatom, a finer k-mesh than the energies' moved an energy of adsorption by up to 0.02 eV (0.7%), a wider cell (where the site was the same) by 0.006 eV (0.3%), and more held layers by 0.03 eV (1.1%), where the percentages are of those energies' mean size. Vibrations are taken on a rigid slab, so by the reduced mass the stretch of a bond to one of its N, other than H's, can be a quarter or more too low. The film is taken to be this form of the crystal, though it may grow in another, or be amorphous.", "method": "Plane-wave PAW DFT in our DFT code. rev-vdW-DF2 made the structures and vibrations, from starts that learned potentials proposed, and r²SCAN+rVV10, optB88-vdW and RPBE are single points on those structures. optB88-vdW is close kin to rev-vdW-DF2, so their agreement shows little, and RPBE has no dispersion, so it binds large fragments too weakly. A star marks what is adsorbed. Each fragment is alone in its cell on a clean face, where a film that grows is crowded and rough. Energies are electronic, with no zero-point energy unless they say so. The slab is Ta48N48, with its lowest 56 atoms held, in a cell of 1.12 nm² by 25 Å, with a dipole correction. Its k-mesh is 2×2 shifted for structures and 3×3 shifted for energies, which are extrapolated from a Gaussian smearing of 0.2 eV. Each energy had a search for lower electronic states. rev-vdW-DF2's also tested for a magnet, and the other methods have spin only where it found one. Wavenumbers are with the slab held still, so by the reduced mass the stretch of a bond to one of its atoms is too low, by up to about half where that atom is much the lighter. Reactants and products are each at their lowest found, and apart, from runs that aren't among those timed here. Atoms count as bonded within 1.22 times the sum of their covalent radii plus 0.1 Å, and hollows of different stacking aren't told apart.", "search": "The learned potential PET-MAD began 18 scans and 40 guesses with the bonds half made, and refined the lowest, which it also tried at 24 other places. Another learned potential climbed from 32 copies of the lowest tops. DFT tried 2 of the lowest paths, and a lower one may exist. Moves between sites and conformers are taken to be faster than the step. One calculator jumped between all these structures, which is the likely cause of any warning on its trajectory's energy.", "known_errors": ["Against 15 barriers of small molecules on Ru, Rh, Ir and NiAl, derived from measurements (three are those of functionals that match molecular beams, one of them RPBE), the mean absolute error was 0.41 eV (46% of the mean size) in rev-vdW-DF2, 0.50 (55%) in r²SCAN+rVV10, 0.35 (39%) in optB88-vdW and 0.16 (18%) in RPBE. On average rev-vdW-DF2 put the 7 from the gas 0.56 eV (77%) too low, the 5 splittings on the surface 0.29 eV (31%) too low and the 3 recombinations 0.28 eV (22%) too high. In rev-vdW-DF2, 29 differences between them of over 0.2 eV (0.87 on average) were 58% off, and 86% had the right sign. So rev-vdW-DF2 missed our pass mark (0.2 eV and 25%, with differences under 50% off and 85% right in sign). RPBE met it. Trends between faces are barely tested. No measured case had a halogen, a precursor or a large ligand, or was on Mo or a silicide.", "In all 26 whole reactions that were checked against tabulated enthalpies (of metal halides, carbonyls and RuO₄), all four methods put the way from the gaseous precursor to the film too far uphill, by a mean 1.6 to 1.9 eV a molecule (47% to 57% of the mean size). Their spread doesn't show this error, and how it's shared among the steps is unknown.", "A random 162 steps were searched again on PET-MAD alone, about three times as hard and from another seed. In rev-vdW-DF2 its top was over 0.1 eV lower (about 14% of a typical barrier) in 24, and that much higher in 11. Only 10 of the lower ones were converged saddles that lead to the products, and those were at most 0.5 eV lower.", "As a test of the program alone, VASP made r²SCAN+rVV10 single points on the same structures for 1099 steps of smaller fragments without spin. Its barriers differed from our DFT code's by a mean 0.004 eV (0.6% of their mean size), and by at most 0.03."], "outcome": "On the lowest proposed path DFT couldn't converge this step's saddle, so the barrier is only an estimate, which may be too high or too low. The top is no stationary point: DFT relaxed it with its reacting coordinates held where PET-MAD's path was highest, and with springs on any other bond within the adsorbate that was about to part. ", "in_rev-vdW-DF2": {"apart": {"Ta(HF)NF3*": "Ta to 1 N and 2 Ta; F to 1 Ta; N to 2 Ta", "TaNF3*": "Ta to 2 N and 4 Ta; F to 1 Ta (×2); N to 2 Ta"}, "at_the_top": {"bonds_to_the_slab_Å": {"Ta1–N(s)": [2.04], "Ta1–Ta(s)": [2.99, 3.26], "F4–Ta(s)": [2.11], "N7–Ta(s)": [2.08, 2.23]}, "own_bonds_Å": {"F2–H3": 0.97, "Ta1–F4": 2.13, "Ta1–F5": 1.88, "Ta1–F6": 1.9, "Ta1–N7": 1.87}, "bader_charge_e": -0.92, "bader_charges_e": {"Ta1": 2.71, "F2": -0.74, "H3": 0.62, "F4": -0.73, "F5": -0.66, "F6": -0.65, "N7": -1.46}, "work_function_eV": {"clean": 4.28, "with_it": 5.03}, "d_band_centre_of_the_bonded_atoms_when_clean_eV": 0.88, "largest_move_of_a_slab_atom_Å": 0.1, "wavenumbers_cm-1": "33 52 90 103 107 112 118 148 156 202 211 309 346 427 429 483 579 621 635 849 3187", "structure_Å": "Ta1 0.00 0.00 1.68; F2 1.41 -3.16 1.85; H3 0.75 -3.57 1.28; F4 -1.48 -1.52 1.48; F5 1.75 0.46 2.20; F6 -0.75 0.07 3.42; N7 -0.59 1.44 0.64; Ta(s) 0.11 0.51 -1.27; Ta(s) -1.17 -2.11 -0.51; N(s) 0.60 -1.08 0.06; Ta(s) -1.16 3.10 -0.48"}}, "notes": ["HF* has no energy, as it relaxed to F* + H*.", "Past the top further bonds part, to give TaNF3* + F* + H*, so the path doesn't end at the equation's products, and any backward rate follows only from detailed balance."], "doubts": ["Some of these results are doubtful; see the notes after them."], "notes_on_the_results": {"doubts": ["No minimum was found for HF on this face, so the barrier leaves out the products. With HF as a gas they lie 0.22 eV above the reactants in rev-vdW-DF2, and 0.21 eV above this top, so freeing it takes at least that much more."]}, "run_times": ["a search for a fragment's poses with the learned potential PET-MAD (103 atoms): 999 s on 16 vCPUs (Intel Xeon).", "a search for a step's saddles with the learned potential PET-MAD (103 atoms): 1,240 s on 16 vCPUs (Intel Xeon).", "rev-vdW-DF2 search for a saddle and its ends in our DFT code, with the learned potential PET-MAD choosing the steps (103 atoms): 5,194 s on 16 vCPUs (AMD EPYC).", "rev-vdW-DF2 relaxation of a slab in our DFT code (96 atoms): 72 s on 16 vCPUs (AMD EPYC).", "rev-vdW-DF2 single point on a slab in our DFT code, with a search for lower electronic states, 3 runs (96 to 103 atoms): 51 to 1,028 s each on 16 vCPUs (AMD EPYC, Intel Xeon).", "r²SCAN+rVV10 single point on a slab in our DFT code, with a search for lower electronic states, 2 runs (96 to 103 atoms): 514 to 532 s each on 16 vCPUs (Intel Xeon).", "optB88-vdW single point on a slab in our DFT code, with a search for lower electronic states, 2 runs (96 to 103 atoms): 77 to 78 s each on 16 vCPUs (AMD EPYC).", "RPBE single point on a slab in our DFT code, with a search for lower electronic states, 2 runs (96 to 103 atoms): 153 to 175 s each on 16 vCPUs (Intel Xeon).", "searches for saddles and their ends with a learned potential, and not DFT (103 atoms): 43 s on one shared H100.", "rev-vdW-DF2 force constants of an adsorbate by finite differences in our DFT code, 2 runs (103 atoms): 554 to 1,532 s each on 16 vCPUs (AMD EPYC, Intel Xeon)."]}